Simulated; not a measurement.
{"material": "amorphous In₅₃Zn₄₇ oxide", "family": "amorphous oxide semiconductors", "design": {"base": "Zn", "second": "In", "second_percent": 53, "third": null, "third_percent": 0, "fourth": null, "fourth_percent": 0}, "nominal_atomic_percent": {"In": 23.4, "O": 55.85, "Zn": 20.75}, "method": "One cell of this glass, which learned potentials quenched from the melt and DFT then relaxed. One cell's values scatter about the glass's. Springs kept the hot anions from pairing. So fast a quench leaves more disorder than a real glass has, and the composition may really crystallise or unmix. VASP then calculated the cells in r²SCAN+rVV10 at one k-point, without spin. A cell counts as relaxed if no force is over 0.15 eV/Å. A learned potential proposes how the ions follow a strain or a field, and directions in which it slides are pinned. That can leave one cell's modulus a fifth too high. The moduli are Voigt's averages, an upper bound. Neighbours are counted within 1.32 times the cation's usual distance to its three nearest anions, and their means are over the cations. The mean bond length averages each kind of bond's median. The formation energy is from the elements' crystals and molecules, whose runs had their own cutoff and k-meshes, with no correction. The electrons' responses are plain r²SCAN's. The spectrum is of independent electrons on a finer mesh, with the empty bands raised by HSE06's shift. Tauc's line is fitted where α is 30,000 to 200,000 per cm, and no gap is given where it ends well below the cells' lowest transitions. The index is at 633 nm, from ε∞ in a finite field, with that spectrum's dispersion.", "check_against_measurements": {"summary": "Against measurements on dense films and bulk glasses of oxides and oxynitrides, this method's mean error, and its root-mean-square error in a change, were: density 1% low and 5% (45 cases); Young's modulus 18% low and 21% (29 cases); index 1% high and 3% (34 cases); dielectric constant κ 3% low and 37% (76 cases); Tauc gap 13% low and 23% (31 cases, and 1 with no value). Over amorphous materials of all sorts, they were 1% high and 2% for 50 bond lengths, and 1% high and 13% for 53 coordination numbers. No formation energy or thermal conductivity was compared.", "properties": {"density": {"bar": "met", "least_change_taken_as_resolved": "12%"}, "Young's modulus": {"bar": "missed, with an error in a change of 21% (23% among films), against a bar of 11% and 64% for predicting no change", "least_change_taken_as_resolved": "26%"}, "refractive index": {"bar": "missed, with an error in a change of 4.1% among films, against a bar of 3.5% and 19% for predicting no change", "least_change_taken_as_resolved": "7%"}, "dielectric constant κ": {"bar": "missed, with an error in a change of 37% (45% among films), against a bar of 15% and 90% for predicting no change", "least_change_taken_as_resolved": "57%"}, "mean bond length": {"bar": "missed, with an error in a change of 2.7% among films, against a bar of 2% and 22% for predicting no change", "least_change_taken_as_resolved": "4%"}, "mean coordination number": {"bar": "missed, with an error in a change of 13% (15% among films), against a bar of 10% and 69% for predicting no change", "least_change_taken_as_resolved": "17%"}}}, "atoms_in_the_cell": {"In": 24, "O": 57, "Zn": 21}, "density_g_per_cm3": 6.256, "youngs_modulus_gpa": 91.436, "mean_coordination": 4.844, "mean_bond_length_angstrom": 2.083, "formation_energy_ev_per_atom": -1.648, "bulk_modulus_gpa": 87.652, "shear_modulus_gpa": 34.474, "failures": [], "structure_from_the_learned_potential": {"cubic_cell_side_angstrom": 11.042, "positions_angstrom": {"In": [[9.702, 5.823, 6.779], [9.636, 2.792, 5.951], [4.755, 4.137, 9.649], [7.877, 8.389, 6.883], [6.642, 10.76, 1.393], [1.779, 4.036, 0.932], [6.132, 4.486, 1.577], [4.782, 7.298, 10.726], [3.52, 9.848, 1.381], [9.937, 3.341, 9.315], [6.801, 3.666, 6.969], [8.544, 10.741, 3.874], [1.495, 1.945, 6.085], [1.827, 1.293, 9.826], [4.722, 6.176, 7.012], [4.056, 4.266, 4.385], [6.806, 0.293, 7.04], [9.29, 2.422, 1.748], [9.911, 5.423, 1.429], [1.71, 6.798, 7.086], [4.784, 1.177, 4.1], [6.96, 7.672, 1.855], [0.593, 10.382, 2.944], [1.162, 5.201, 4.233]], "O": [[6.128, 6.118, 2.954], [10.966, 3.653, 1.929], [8.374, 9.946, 0.483], [6.133, 3.123, 11.029], [2.605, 4.45, 2.879], [2.464, 9.596, 3.111], [5.665, 4.908, 5.628], [6.945, 7.15, 10.793], [8.496, 6.925, 5.27], [3.333, 5.347, 8.444], [0.181, 6.614, 5.609], [4.605, 5.358, 0.331], [2.949, 10.71, 10.523], [0.829, 5.846, 0.342], [7.482, 9.997, 5.613], [4.804, 11.004, 7.66], [9.537, 0.911, 5.211], [9.823, 8.037, 10.195], [9.309, 5.08, 10.371], [7.079, 9.601, 8.507], [5.939, 0.501, 10.619], [0.044, 0.022, 9.655], [2.47, 2.205, 7.982], [3.216, 2.773, 10.927], [2.935, 7.997, 0.499], [4.562, 10.352, 4.92], [6.32, 1.81, 5.582], [7.044, 9.407, 3.077], [5.506, 2.69, 8.288], [4.342, 8.496, 9.075], [0.364, 5.327, 8.106], [0.294, 6.519, 2.892], [2.803, 8.427, 6.411], [5.731, 7.894, 6.286], [8.174, 4.162, 2.123], [2.89, 5.564, 5.616], [1.208, 7.89, 8.835], [10.237, 0.577, 2.086], [10.811, 2.053, 7.56], [7.614, 1.225, 2.699], [6.175, 5.331, 8.431], [9.051, 1.943, 10.725], [3.495, 2.339, 5.337], [0.841, 3.174, 10.072], [4.665, 0.535, 2.072], [0.429, 3.523, 5.238], [8.118, 3.945, 5.075], [9.811, 9.738, 7.39], [8.65, 6.968, 8.111], [5.422, 8.968, 0.982], [8.053, 1.477, 8.167], [1.297, 0.057, 5.193], [0.489, 9.198, 1.225], [8.963, 7.21, 2.116], [8.836, 4.058, 7.593], [10.182, 9.399, 4.133], [5.378, 3.152, 3.148]], "Zn": [[1.348, 7.416, 1.439], [10.942, 6.437, 9.748], [7.181, 2.751, 3.909], [4.71, 1.783, 0.548], [9.925, 0.099, 0.161], [9.99, 7.45, 4.027], [10.804, 9.152, 8.949], [10.666, 10.371, 5.84], [7.177, 1.855, 9.896], [5.952, 9.077, 4.677], [2.727, 9.686, 5.002], [2.478, 8.908, 9.798], [9.758, 0.521, 8.199], [7.202, 5.703, 4.518], [7.757, 5.885, 9.484], [1.821, 4.067, 8.527], [4.401, 9.174, 7.133], [5.315, 10.19, 9.441], [4.217, 1.768, 7.209], [9.781, 8.57, 1.013], [7.986, 8.699, 9.936]]}}, "structure_relaxed_by_dft": {"cubic_cell_side_angstrom": 11.019, "positions_angstrom": {"In": [[9.659, 5.794, 6.748], [9.594, 2.773, 5.962], [4.733, 4.118, 9.624], [7.872, 8.387, 6.88], [6.63, 10.741, 1.397], [1.788, 4.038, 0.92], [6.119, 4.481, 1.567], [4.762, 7.265, 10.692], [3.507, 9.826, 1.369], [9.922, 3.336, 9.302], [6.775, 3.667, 6.953], [8.528, 10.721, 3.875], [1.478, 1.937, 6.05], [1.834, 1.29, 9.787], [4.704, 6.193, 7.003], [4.049, 4.269, 4.369], [6.777, 0.309, 7.04], [9.284, 2.411, 1.747], [9.889, 5.413, 1.426], [1.697, 6.76, 7.064], [4.799, 1.189, 4.086], [6.93, 7.659, 1.851], [0.609, 10.365, 2.969], [1.142, 5.182, 4.21]], "O": [[6.089, 6.106, 2.944], [10.953, 3.652, 1.935], [8.367, 9.921, 0.501], [6.141, 3.131, 10.994], [2.598, 4.43, 2.866], [2.463, 9.512, 3.095], [5.639, 4.912, 5.623], [6.921, 7.121, 10.777], [8.462, 6.936, 5.267], [3.313, 5.345, 8.42], [0.167, 6.599, 5.593], [4.573, 5.336, 0.336], [2.957, 10.684, 10.474], [0.825, 5.834, 0.327], [7.471, 10.002, 5.612], [4.781, 10.989, 7.66], [9.561, 0.914, 5.176], [9.798, 8.004, 10.199], [9.273, 5.053, 10.372], [7.065, 9.594, 8.498], [5.941, 0.506, 10.602], [0.066, 0.006, 9.627], [2.456, 2.199, 7.949], [3.222, 2.773, 10.876], [2.925, 7.982, 0.476], [4.564, 10.345, 4.917], [6.327, 1.824, 5.563], [7.032, 9.386, 3.073], [5.484, 2.681, 8.259], [4.338, 8.457, 9.038], [0.338, 5.293, 8.086], [0.292, 6.515, 2.877], [2.823, 8.369, 6.397], [5.74, 7.884, 6.275], [8.15, 4.135, 2.15], [2.866, 5.545, 5.599], [1.191, 7.867, 8.791], [10.244, 0.587, 2.093], [10.8, 2.038, 7.547], [7.596, 1.223, 2.695], [6.143, 5.328, 8.419], [9.056, 1.924, 10.707], [3.477, 2.334, 5.307], [0.84, 3.159, 10.064], [4.639, 0.537, 2.069], [0.402, 3.523, 5.231], [8.113, 3.975, 5.082], [9.784, 9.71, 7.377], [8.637, 6.95, 8.097], [5.409, 8.955, 0.967], [8.048, 1.488, 8.145], [1.316, 0.035, 5.163], [0.48, 9.214, 1.224], [8.923, 7.177, 2.13], [8.803, 4.047, 7.601], [10.161, 9.38, 4.129], [5.375, 3.155, 3.138]], "Zn": [[1.344, 7.416, 1.427], [10.908, 6.411, 9.718], [7.202, 2.793, 3.87], [4.708, 1.784, 0.539], [9.954, 0.075, 0.18], [9.962, 7.438, 4.019], [10.763, 9.122, 8.947], [10.659, 10.337, 5.838], [7.183, 1.85, 9.883], [5.947, 9.058, 4.671], [2.749, 9.626, 4.981], [2.469, 8.879, 9.745], [9.737, 0.515, 8.201], [7.16, 5.727, 4.52], [7.739, 5.866, 9.466], [1.81, 4.05, 8.499], [4.402, 9.173, 7.111], [5.281, 10.171, 9.444], [4.198, 1.769, 7.166], [9.756, 8.542, 1.042], [7.963, 8.683, 9.932]]}}, "run_times": ["melt and quench on the learned potential PET-MAD-S 1.6 (with VASP's single points, to correct its pressure), 4 runs (102 to 104 atoms): 2,368 to 4,742 s each on 16 vCPUs (AMD EPYC, Intel Xeon).", "r²SCAN+rVV10 relaxation in VASP, 6 runs (102 to 104 atoms): 780 to 2,290 s each on 16 vCPUs (AMD EPYC, Intel Xeon).", "r²SCAN response to a field in VASP, 4 runs (102 to 104 atoms): 1,815 to 3,767 s each on 16 vCPUs (AMD EPYC, Intel Xeon).", "r²SCAN+rVV10 force constants in VASP, 4 runs (102 to 104 atoms): 1,419 to 2,734 s each on 16 vCPUs (AMD EPYC, Intel Xeon).", "r²SCAN+rVV10 elastic constants in VASP, 6 runs (102 to 104 atoms): 2,547 to 9,538 s each on 16 vCPUs (AMD EPYC, Intel Xeon).", "HSE06 levels in VASP, 4 runs (102 to 104 atoms): 287 to 375 s each on 16 vCPUs (AMD EPYC, Intel Xeon).", "r²SCAN optical spectrum in VASP, 4 runs (102 to 104 atoms): 1,595 to 5,193 s each on 16 vCPUs (AMD EPYC, Intel Xeon).", "melt and quench on the learned potential PET-MAD-S 1.6, 2 runs (102 atoms): 9,605 to 13,929 s each on 4 vCPUs (AMD EPYC)."]}